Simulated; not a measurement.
{"formula": "K2Tl3NpO6", "space_group": "C2/m", "property": "Mössbauer parameters", "of": {"nucleus": "237Np"}, "method": {"name": "r²SCAN", "program": "dft", "known_error": "In our tests its isomer shifts missed 6 measured ones by 6 mm/s on average, of a range of 92."}, "notes": ["The parameters are for atoms at rest. They are calculated with harder PAW data than usual. Velocities are for the γ ray of 59.54 keV. The coupling is eQVzz, for the ground level's tabulated quadrupole moment Q of +3886 mb (Stone, IAEA, INDC(NDS)-0833, 2021).", "The isomer shift is against NpAl₂, from the density at the nucleus by a straight line that is fitted to the measured shifts of 6 sites. So few sites, of which only one is in a metal, make the known error itself unsure. The one of Np(VI) was missed by 16 mm/s when it was left out of the fit. We haven't compared this nucleus's calculated couplings with measured ones.", "Spin–orbit coupling is left out, which can move the gradients at and beside Tl and Np. In our tests it moved some heavy elements' by next to nothing, and Bi's in Bi₂Se₃ by over half.", "The remaining notes are on the crystal's structure and ground state.", "Where empty 5f levels set the gap, that in r²SCAN can be far narrower than a hybrid functional's, and we haven't tested it against measurement.", "With spin–orbit coupling a gap in r²SCAN is usually too narrow, so it needn't be nearer the real one than the gap without."], "values": {"sites": {"Np": {"isomer_shift_mm_per_s": -81, "quadrupole_coupling_mm_per_s": -65.11, "Vzz_1e21_V_per_m2": -33.3, "asymmetry": 0.1, "Vzz_axis": "towards a neighbouring O"}}}, "structure": {"cell": {"a": 6.567, "b": 11.455, "c": 6.408, "beta": 107.65}, "sites": [["K", "4g", 0, 0.1684, 0], ["Tl", "2c", 0, 0, 0.5], ["Tl", "4h", 0, 0.3428, 0.5], ["Np", "2b", 0, 0.5, 0], ["O", "4i", 0.3203, 0, 0.2348], ["O", "8j", 0.1878, 0.379, 0.173]], "relaxed_in": "r²SCAN", "starting_structure": "a calculated one from the Alexandria database"}, "ground_state": {"method": "r²SCAN", "program": "dft", "energy_above_hull_meV_per_atom": 59, "magnetic_order": "none"}, "run_times": {"this_property": ["r²SCAN single point with electric field gradients (12 atoms, 192 k-points, 800 eV cutoff): 2.0 min on 4 vCPUs (Intel Xeon)."]}}